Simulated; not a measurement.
{"formula": "Ca2Zn2Ga3", "space_group": "C2/m", "property": "plasma frequency and Fermi velocity", "method": {"name": "r²SCAN", "program": "The DFT code and BoltzTraP2 26.3.1", "known_error": "In our tests on 28 metals, its plasma frequencies missed the measured ones by 13% in the median and were mostly too high, most of all in the magnets Fe and FeSn, at 1.7 and 2.6 times the measured."}, "notes": ["BoltzTraP2 interpolated the bands from 2921 irreducible k-points. The sums over the Fermi surface are at 300 K, without spin–orbit coupling. The plasma frequency is Drude's, unscreened. All electrons are taken to have one mean free path λ, which isn't calculated. Correlations that make electrons heavier are left out."], "values": {"plasma_frequency_eV": 4.66, "rms_fermi_velocity_1e5_m_per_s": 6.32, "resistivity_times_mean_free_path_1e-16_ohm_m2": 15.4, "lowest_plasma_frequency_eV": 4.15, "highest_plasma_frequency_eV": 5.13, "resistivity_times_mean_free_path_along_best_axis_1e-16_ohm_m2": 12.5, "resistivity_times_mean_free_path_along_worst_axis_1e-16_ohm_m2": 19.8}, "structure": {"cell": {"a": 10.908, "b": 4.304, "c": 6.72, "beta": 116.67}, "sites": [["Ca", "4i", 0.3488, 0, 0.2262], ["Zn", "4i", 0.3519, 0, 0.7345], ["Ga", "2a", 0, 0, 0], ["Ga", "4i", 0.0913, 0, 0.4269]], "relaxed_in": "r²SCAN", "starting_structure": "a calculated one from the Alexandria database"}, "ground_state": {"method": "r²SCAN", "program": "dft", "energy_above_hull_meV_per_atom": 105, "magnetic_order": "none"}, "notes_on_the_results": {"notes": ["The plasma frequency is 5.13 eV at 20° from [101], 4.64 along b and 4.15 at 9° from [10−1], with a root mean square of 4.66. On their own k-mesh, these sums have 0.42 states per eV and atom at the Fermi level.", "The resistivity times λ is 12.5 × 10⁻¹⁶ Ω m² at 21° from [101], 15.6 along b and 19.8 at 8° from [10−1], with a harmonic mean of 15.4."]}, "run_times": {"this_property": ["r²SCAN single point with band energies, 7 runs (7 atoms, 360 k-points): from 7 s (bands at 144 k-points) to 39 s (bands at 2,921 k-points) on 16 vCPUs, summing to 2.0 min.", "BoltzTraP2, band interpolation and Boltzmann transport, 4 runs (7 atoms, 4 bands): from 7 s (144 irreducible k-points) to 54 s (2,921 irreducible k-points) on 4 vCPUs, summing to 84 s.", "Together these used 37 vCPU-minutes."]}}